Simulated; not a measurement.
{"property": "energy of a planar fault", "host": "CdSe", "host_structure": "zinc-blende", "fault": "twin lamella three spacings thick on (1 1 1)", "series": ["The twin lamella three spacings thick on (1 1 1) in zinc-blende crystals", "Planar faults in zinc-blende CdSe"], "definition": "The energy is the excess over the perfect crystal, for each unit of the fault's area. The energy is the whole inclusion's, with both its faces. A negative energy means that the faulted crystal lies below the perfect one.", "method": "r²SCAN, with plane waves and PAW, in a periodic cell of 30 atoms with no vacuum, and one fault in its 53 Å. The stacking defines the structure, so none was searched for. The atoms and the cell relaxed along the normal, keeping the threefold symmetry. The plane waves faded out smoothly about a cutoff of 450 eV, with Gaussian smearing of 0.01 eV, and energies are taken to zero width. It was relaxed on 6×6×1 k-points, and its energy is on 11×11×1. The DFT code's search for lower electronic states ran on each final structure, and included magnetic ones. HSE06, PBEsol and LDA repeated it as single points on r²SCAN's structures, at 300, 300 and 300 eV. The structures were scaled by 0.992 for PBEsol and 0.980 for LDA, which brings the pure host to that functional's own volume. HSE06 took the coarser mesh, and its energies add r²SCAN's change from that to the finer one. TASK gave band edges alone. There is no spin–orbit coupling, and no vibration or temperature. Neighbours are listed out to 3.24 Å, or to 1.22 times the nearest one's distance if that is more.", "known_errors": "Against measured intrinsic, I2 and single Shockley faults in 20 semiconductors, the median error was 10% (6 mJ/m²) in r²SCAN, 11% in HSE06, 18% in PBEsol and 29% in LDA. r²SCAN missed by a factor of 1.7 to 4.6 in ZnO, where it was low, and in GaN, InN, BeO, ZnS and ZnSe, where it was high. Other stackings' energies weren't checked. Cells half as long again moved 14 faults' energies by 1.2 mJ/m² (0.5%) on average, and at most by 9 (2.5%).", "fault_energy_mJ_per_m2": {"r2SCAN": -1.2, "HSE06": -1.0, "PBEsol": 3.2, "LDA": 6.0}, "agreement": "A method is within 2 of zero, so the sign is unsure. They span 7.2, or 253% of their mean size.", "band_edges": {"about": "These are one-electron levels of the repeated cell, with no exciton. Each shift is from the perfect crystal's edge, aligned by the atoms' potentials midway between faults, and a narrowing over the gap means that the bands overlap. r²SCAN looked for the edges at the crystal's valleys and along lines of the plane's zone, and the other functionals took its best k-points, which are in the cell's first two reciprocal vectors. A share is a level's within 8 Å of a fault's middle, where 33% of the atoms lie. A level that the fault binds weakly or repels depends on the faults' spacing, and on the field that their steps of potential leave between them. A shift away from the gap comes from the repetition, and a lone fault has none. Against 12 measured falls of an exciton's energy at stacking faults, HSE06's narrowing had a median error of 23% (0.03 eV). It was within 15% for six of seven faults in 4H-SiC and 78% too large for the (4,1) fault, and 31 to 52% too small in GaN, ZnO and GaAs. Other boundaries' levels weren't checked. Cells half as long again moved five narrowings by 0.02 eV (14%) on average, and more than doubled 3C-SiC's, which is polar.", "HSE06": {"perfect_gap_eV": 1.486, "narrowing_eV": -0.006, "last_filled_level": {"shift_eV": 0.002, "share_near_a_fault": 0.36, "k_in_the_plane": [0.0, 0.0]}, "first_empty_level": {"shift_eV": 0.008, "share_near_a_fault": 0.31, "k_in_the_plane": [0.0, 0.0]}}, "r2SCAN": {"perfect_gap_eV": 1.046, "narrowing_eV": -0.005, "last_filled_level": {"shift_eV": 0.004, "share_near_a_fault": 0.36, "k_in_the_plane": [0.0, 0.0]}, "first_empty_level": {"shift_eV": 0.008, "share_near_a_fault": 0.31, "k_in_the_plane": [0.0, 0.0]}}, "TASK": {"perfect_gap_eV": 2.027, "narrowing_eV": -0.005, "last_filled_level": {"shift_eV": 0.005, "share_near_a_fault": 0.34, "k_in_the_plane": [0.0, 0.0]}, "first_empty_level": {"shift_eV": 0.01, "share_near_a_fault": 0.29, "k_in_the_plane": [0.0, 0.0]}}, "agreement_on_the_narrowing": "Every method is within 0.01 of zero."}, "rise_in_an_electron's_potential_energy_across_the_fault_towards_the_cation_face_eV": {"r2SCAN": 0.054, "HSE06": 0.056, "PBEsol": 0.046, "LDA": 0.04}, "at_the_fault_r2SCAN": {"energy_for_each_cell_of_the_plane_meV": -1.2, "area_of_that_cell_ang2": 16.29, "on_the_coarser_mesh_mJ_per_m2": -1.5, "expansion_along_the_normal_ang": 0.003, "before_relaxing_mJ_per_m2": -1.1, "layers_by_cubic_or_hexagonal_stacking": "cccccchcchccccc", "nearest_inequivalent_atoms": [{"element": "Se", "height_ang": -3.98, "stacking": "hexagonal", "neighbours_ang": "4 Cd at 2.655", "bader_charge_e": -0.82}, {"element": "Cd", "height_ang": -3.1, "stacking": "cubic", "neighbours_ang": "4 Se at 2.655", "bader_charge_e": 0.82}, {"element": "Se", "height_ang": -0.45, "stacking": "cubic", "neighbours_ang": "4 Cd at 2.656", "bader_charge_e": -0.82}, {"element": "Cd", "height_ang": 0.44, "stacking": "cubic", "neighbours_ang": "4 Se at 2.656", "bader_charge_e": 0.82}, {"element": "Se", "height_ang": 3.1, "stacking": "cubic", "neighbours_ang": "4 Cd at 2.657", "bader_charge_e": -0.82}, {"element": "Cd", "height_ang": 3.98, "stacking": "hexagonal", "neighbours_ang": "4 Se at 2.657", "bader_charge_e": 0.82}]}, "perfect_crystal_r2SCAN": {"space_group": "F-43m (216)", "unstrained_cell_to_which_the_indices_refer": {"a_ang": 6.133, "b_ang": 6.133, "c_ang": 6.133, "alpha": 90.0, "beta": 90.0, "gamma": 90.0}, "bulk_modulus_at_fixed_shape_and_sites_GPa": 52, "unstrained_gap_eV": 1.05, "atoms": [{"element": "Se", "neighbours_ang": "4 Cd at 2.656", "bader_charge_e": -0.82}, {"element": "Cd", "neighbours_ang": "4 Se at 2.656", "bader_charge_e": 0.82}]}, "structure_r2SCAN": {"space_group": "P3m1 (156)", "cell_ang": [[4.337, 0.0, 0.0], [2.168, 3.756, 0.0], [0.0, 0.0, 53.118]], "atoms_ang": ["Cd 0.000 0.000 -0.002", "Se 0.000 0.000 2.654", "Cd 4.337 2.504 3.539", "Se 4.337 2.504 6.195", "Cd 2.168 1.252 7.080", "Se 2.168 1.252 9.736", "Cd 0.000 0.000 10.621", "Se 0.000 0.000 13.277", "Cd 4.337 2.504 14.163", "Se 4.337 2.504 16.819", "Cd 2.168 1.252 17.703", "Se 2.168 1.252 20.359", "Cd 0.000 0.000 21.247", "Se 0.000 0.000 23.904", "Cd 2.168 1.252 24.787", "Se 2.168 1.252 27.443", "Cd 4.337 2.504 28.328", "Se 4.337 2.504 30.983", "Cd 0.000 0.000 31.871", "Se 0.000 0.000 34.528", "Cd 4.337 2.504 35.411", "Se 4.337 2.504 38.067", "Cd 2.168 1.252 38.952", "Se 2.168 1.252 41.608", "Cd 0.000 0.000 42.493", "Se 0.000 0.000 45.149", "Cd 4.337 2.504 46.034", "Se 4.337 2.504 48.690", "Cd 2.168 1.252 49.575", "Se 2.168 1.252 52.231"]}, "run_times": ["r²SCAN relaxation of the perfect crystal, in the DFT code (2 atoms): 11 s on 8 vCPUs (AMD EPYC).", "r²SCAN relaxation of a fault, with single points of it and of the perfect crystal, in the DFT code (30 atoms): 327 s on 16 vCPUs (Intel Xeon).", "HSE06 single points on r²SCAN's structures, in the DFT code (30 atoms): 599 s on 16 vCPUs (AMD EPYC).", "PBEsol search for the perfect crystal's volume, in the DFT code (2 atoms): 5 s on 8 vCPUs (AMD EPYC).", "PBEsol single points on r²SCAN's structures, in the DFT code (30 atoms): 61 s on 16 vCPUs (AMD EPYC).", "LDA search for the perfect crystal's volume, in the DFT code (2 atoms): 4 s on 8 vCPUs (AMD EPYC).", "LDA single points on r²SCAN's structures, in the DFT code (30 atoms): 136 s on 16 vCPUs (Intel Xeon).", "TASK single points on r²SCAN's structures, in the DFT code (30 atoms): 156 s on 16 vCPUs (AMD EPYC)."]}